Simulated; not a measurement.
{"series": "A free film of a compound in the phase polar orthorhombic (Pca2₁) with (100) faces, 4 layers of cations thick, at its crystal's own lattice, with 2 × (O replaced by 2 F) on each face of the cell", "what_changes": "the compound", "about": "These values are gathered from the members' own records, and the series may have further members that aren't given here. A pair of members is compared in the methods that have both. The methods disagree on it if two put it in opposite orders, each by more than any stated margin, and it's otherwise too close to tell if one is within that margin. Signs are counted likewise. A percentage is null where the mean size is within the margin. Agreement between methods doesn't show that they're right.", "quantities": [{"quantity": "the mean surface energy of its two faces, against free HF and H2O at 0 K, in J/m²", "methods_and_checks": ["Single points, in VASP unless another code is named, on r²SCAN+rVV10 structures that the learned potential PET-MAD searched, at 0 K with static nuclei. One-shot HSE06 is HSE06's energy and levels on r²SCAN+rVV10's orbitals, without self-consistency. It hasn't been checked against measurements. A search with twice the effort, from another seed, found a lower form, by over 0.02 J/m², in 3 of 34 films with an ending or moved ions that keep their phase. The largest gain was 0.09 J/m², or 8% of their mean surface energy. The records give the forms so found, but a film with no such start may have missed as much."], "members": [{"member": "HfO2", "r²SCAN+rVV10": -1.08, "r²SCAN": -1.232, "PBEsol": -1.014, "LDA": -1.146, "one-shot HSE06": -1.074, "HSE06": -1.078}, {"member": "ZrO2", "note": "The bare film that its change counts from is only metastable, 0.44 J/m² over one that has left the phase, in r²SCAN+rVV10.", "r²SCAN+rVV10": -1.099, "r²SCAN": -1.237, "PBEsol": -1.034, "LDA": -1.159, "one-shot HSE06": -1.098, "HSE06": -1.105}, {"member": "Hf0.5Zr0.5O2", "note": "The bare film that its change counts from is only metastable, 0.03 J/m² over one that has left the phase, in r²SCAN+rVV10.", "r²SCAN+rVV10": -1.091, "r²SCAN": -1.236, "PBEsol": -1.024, "LDA": -1.153, "one-shot HSE06": -1.087, "HSE06": -1.092}], "agreement": {"margin": 0.02, "all methods": {"on_each_member's_sign": {"agree": 3, "disagree": 0}, "on_each_pair's_order": {"agree": 0, "disagree": 0, "too_close_to_tell": 3}}, "r²SCAN against r²SCAN+rVV10": {"on_each_member's_sign": {"agree": 3, "disagree": 0}, "on_each_pair's_order": {"agree": 0, "disagree": 0, "too_close_to_tell": 3}, "mean_difference": -0.145, "mean_absolute_difference_as_percent_of_the_mean_size": 13.3, "mean_absolute_difference_in_changes_between_members_as_percent_of_their_mean_size": null}, "PBEsol against r²SCAN+rVV10": {"on_each_member's_sign": {"agree": 3, "disagree": 0}, "on_each_pair's_order": {"agree": 0, "disagree": 0, "too_close_to_tell": 3}, "mean_difference": 0.066, "mean_absolute_difference_as_percent_of_the_mean_size": 6.1, "mean_absolute_difference_in_changes_between_members_as_percent_of_their_mean_size": null}, "LDA against r²SCAN+rVV10": {"on_each_member's_sign": {"agree": 3, "disagree": 0}, "on_each_pair's_order": {"agree": 0, "disagree": 0, "too_close_to_tell": 3}, "mean_difference": -0.0627, "mean_absolute_difference_as_percent_of_the_mean_size": 5.7, "mean_absolute_difference_in_changes_between_members_as_percent_of_their_mean_size": null}, "one-shot HSE06 against r²SCAN+rVV10": {"on_each_member's_sign": {"agree": 3, "disagree": 0}, "on_each_pair's_order": {"agree": 0, "disagree": 0, "too_close_to_tell": 3}, "mean_difference": 0.00367, "mean_absolute_difference_as_percent_of_the_mean_size": 0.3, "mean_absolute_difference_in_changes_between_members_as_percent_of_their_mean_size": null}, "HSE06 against r²SCAN+rVV10": {"on_each_member's_sign": {"agree": 3, "disagree": 0}, "on_each_pair's_order": {"agree": 0, "disagree": 0, "too_close_to_tell": 3}, "mean_difference": -0.00167, "mean_absolute_difference_as_percent_of_the_mean_size": 0.3, "mean_absolute_difference_in_changes_between_members_as_percent_of_their_mean_size": null}}}, {"quantity": "the film's energy over the compound's usual crystal, against free HF and H2O at 0 K, in meV per cation", "methods_and_checks": ["Single points, in VASP unless another code is named, on r²SCAN+rVV10 structures that the learned potential PET-MAD searched, at 0 K with static nuclei. One-shot HSE06 is HSE06's energy and levels on r²SCAN+rVV10's orbitals, without self-consistency. It hasn't been checked against measurements. A search with twice the effort, from another seed, found a lower form, by over 0.02 J/m², in 3 of 34 films with an ending or moved ions that keep their phase. The largest gain was 0.09 J/m², or 8% of their mean surface energy. The records give the forms so found, but a film with no such start may have missed as much."], "members": [{"member": "HfO2", "r²SCAN+rVV10": -381.1, "r²SCAN": -424.2, "PBEsol": -339.7, "LDA": -403.1, "one-shot HSE06": -351.6, "HSE06": -352.4}, {"member": "ZrO2", "note": "The bare film that its change counts from is only metastable, 0.44 J/m² over one that has left the phase, in r²SCAN+rVV10.", "r²SCAN+rVV10": -406.7, "r²SCAN": -446.9, "PBEsol": -362.9, "LDA": -425.5, "one-shot HSE06": -378.7, "HSE06": -381.0}, {"member": "Hf0.5Zr0.5O2", "note": "The bare film that its change counts from is only metastable, 0.03 J/m² over one that has left the phase, in r²SCAN+rVV10.", "r²SCAN+rVV10": -395.5, "r²SCAN": -437.2, "PBEsol": -352.4, "LDA": -415.5, "one-shot HSE06": -366.5, "HSE06": -368.1}], "agreement": {"margin": 3.0, "all methods": {"on_each_member's_sign": {"agree": 3, "disagree": 0}, "on_each_pair's_order": {"agree": 3, "disagree": 0}}, "r²SCAN against r²SCAN+rVV10": {"on_each_member's_sign": {"agree": 3, "disagree": 0}, "on_each_pair's_order": {"agree": 3, "disagree": 0}, "mean_difference": -41.7, "mean_absolute_difference_as_percent_of_the_mean_size": 10.6, "mean_absolute_difference_in_changes_between_members_as_percent_of_their_mean_size": 11.3}, "PBEsol against r²SCAN+rVV10": {"on_each_member's_sign": {"agree": 3, "disagree": 0}, "on_each_pair's_order": {"agree": 3, "disagree": 0}, "mean_difference": 42.8, "mean_absolute_difference_as_percent_of_the_mean_size": 10.8, "mean_absolute_difference_in_changes_between_members_as_percent_of_their_mean_size": 9.4}, "LDA against r²SCAN+rVV10": {"on_each_member's_sign": {"agree": 3, "disagree": 0}, "on_each_pair's_order": {"agree": 3, "disagree": 0}, "mean_difference": -20.3, "mean_absolute_difference_as_percent_of_the_mean_size": 5.1, "mean_absolute_difference_in_changes_between_members_as_percent_of_their_mean_size": 12.5}, "one-shot HSE06 against r²SCAN+rVV10": {"on_each_member's_sign": {"agree": 3, "disagree": 0}, "on_each_pair's_order": {"agree": 3, "disagree": 0}, "mean_difference": 28.8, "mean_absolute_difference_as_percent_of_the_mean_size": 7.3, "mean_absolute_difference_in_changes_between_members_as_percent_of_their_mean_size": 5.9}, "HSE06 against r²SCAN+rVV10": {"on_each_member's_sign": {"agree": 3, "disagree": 0}, "on_each_pair's_order": {"agree": 3, "disagree": 0}, "mean_difference": 27.3, "mean_absolute_difference_as_percent_of_the_mean_size": 6.9, "mean_absolute_difference_in_changes_between_members_as_percent_of_their_mean_size": 11.7}}}, {"quantity": "the film's gap, in eV", "methods_and_checks": ["Single points, in VASP unless another code is named, on r²SCAN+rVV10 structures that the learned potential PET-MAD searched, at 0 K with static nuclei. One-shot HSE06 is HSE06's energy and levels on r²SCAN+rVV10's orbitals, without self-consistency. The crystals' ionisation energies in HSE06, one-shot or self-consistent, against 9 from photoemission on oxides and GaN: 7% off on average (our mark is 10%), and 3 are too large in size; the changes between them are 71% off (mark 50%), and 24 of 27 go the right way. This missed our marks. A search with twice the effort, from another seed, found a lower form, by over 0.02 J/m², in 3 of 34 films with an ending or moved ions that keep their phase. The largest gain was 0.09 J/m², or 8% of their mean surface energy. The records give the forms so found, but a film with no such start may have missed as much. One-shot gaps are wider than self-consistent ones by 10% in TiO2, 32% in CeO2, and within 5% of them in our other compounds that had both."], "members": [{"member": "HfO2", "r²SCAN+rVV10": 5.19, "one-shot HSE06": 6.47, "HSE06": 6.38}, {"member": "ZrO2", "note": "The bare film that its change counts from is only metastable, 0.44 J/m² over one that has left the phase, in r²SCAN+rVV10.", "r²SCAN+rVV10": 4.63, "one-shot HSE06": 5.87, "HSE06": 5.78}, {"member": "Hf0.5Zr0.5O2", "note": "The bare film that its change counts from is only metastable, 0.03 J/m² over one that has left the phase, in r²SCAN+rVV10.", "r²SCAN+rVV10": 4.68, "one-shot HSE06": 5.93, "HSE06": 5.84}], "agreement": {"margin": 0.05, "all methods": {"on_each_member's_sign": {"agree": 3, "disagree": 0}, "on_each_pair's_order": {"agree": 2, "disagree": 0, "too_close_to_tell": 1}}, "one-shot HSE06 against r²SCAN+rVV10": {"on_each_member's_sign": {"agree": 3, "disagree": 0}, "on_each_pair's_order": {"agree": 2, "disagree": 0, "too_close_to_tell": 1}, "mean_difference": 1.26, "mean_absolute_difference_as_percent_of_the_mean_size": 26.0, "mean_absolute_difference_in_changes_between_members_as_percent_of_their_mean_size": 7.1}, "HSE06 against r²SCAN+rVV10": {"on_each_member's_sign": {"agree": 3, "disagree": 0}, "on_each_pair's_order": {"agree": 2, "disagree": 0, "too_close_to_tell": 1}, "mean_difference": 1.17, "mean_absolute_difference_as_percent_of_the_mean_size": 24.1, "mean_absolute_difference_in_changes_between_members_as_percent_of_their_mean_size": 7.1}}}, {"quantity": "the crystal's ionisation energy through the film's faces, as their mean, in eV", "methods_and_checks": ["Single points, in VASP unless another code is named, on r²SCAN+rVV10 structures that the learned potential PET-MAD searched, at 0 K with static nuclei. One-shot HSE06 is HSE06's energy and levels on r²SCAN+rVV10's orbitals, without self-consistency. The crystals' ionisation energies in HSE06, one-shot or self-consistent, against 9 from photoemission on oxides and GaN: 7% off on average (our mark is 10%), and 3 are too large in size; the changes between them are 71% off (mark 50%), and 24 of 27 go the right way. This missed our marks. A search with twice the effort, from another seed, found a lower form, by over 0.02 J/m², in 3 of 34 films with an ending or moved ions that keep their phase. The largest gain was 0.09 J/m², or 8% of their mean surface energy. The records give the forms so found, but a film with no such start may have missed as much. One-shot gaps are wider than self-consistent ones by 10% in TiO2, 32% in CeO2, and within 5% of them in our other compounds that had both."], "members": [{"member": "HfO2", "r²SCAN+rVV10": 9.48, "one-shot HSE06": 10.24, "HSE06": 10.36}, {"member": "ZrO2", "note": "The bare film that its change counts from is only metastable, 0.44 J/m² over one that has left the phase, in r²SCAN+rVV10.", "r²SCAN+rVV10": 9.39, "one-shot HSE06": 10.13, "HSE06": 10.26}, {"member": "Hf0.5Zr0.5O2", "note": "The bare film that its change counts from is only metastable, 0.03 J/m² over one that has left the phase, in r²SCAN+rVV10.", "r²SCAN+rVV10": 9.42, "one-shot HSE06": 10.17, "HSE06": 10.29}], "agreement": {"margin": 0.05, "all methods": {"on_each_member's_sign": {"agree": 3, "disagree": 0}, "on_each_pair's_order": {"agree": 2, "disagree": 0, "too_close_to_tell": 1}}, "one-shot HSE06 against r²SCAN+rVV10": {"on_each_member's_sign": {"agree": 3, "disagree": 0}, "on_each_pair's_order": {"agree": 2, "disagree": 0, "too_close_to_tell": 1}, "mean_difference": 0.75, "mean_absolute_difference_as_percent_of_the_mean_size": 8.0, "mean_absolute_difference_in_changes_between_members_as_percent_of_their_mean_size": 22.2}, "HSE06 against r²SCAN+rVV10": {"on_each_member's_sign": {"agree": 3, "disagree": 0}, "on_each_pair's_order": {"agree": 2, "disagree": 0, "too_close_to_tell": 1}, "mean_difference": 0.873, "mean_absolute_difference_as_percent_of_the_mean_size": 9.3, "mean_absolute_difference_in_changes_between_members_as_percent_of_their_mean_size": 11.1}}}, {"quantity": "the energy of the change from the bare film, against free HF and H2O at 0 K, in eV for each (O replaced by 2 F)", "methods_and_checks": ["Single points, in VASP unless another code is named, on r²SCAN+rVV10 structures that the learned potential PET-MAD searched, at 0 K with static nuclei. One-shot HSE06 is HSE06's energy and levels on r²SCAN+rVV10's orbitals, without self-consistency. It hasn't been checked against measurements. A search with twice the effort, from another seed, found a lower form, by over 0.02 J/m², in 3 of 34 films with an ending or moved ions that keep their phase. The largest gain was 0.09 J/m², or 8% of their mean surface energy. The records give the forms so found, but a film with no such start may have missed as much."], "members": [{"member": "HfO2", "r²SCAN+rVV10": -2.382, "r²SCAN": -2.279, "PBEsol": -2.058, "LDA": -2.386, "one-shot HSE06": -2.019, "HSE06": -2.017}, {"member": "ZrO2", "note": "The bare film that its change counts from is only metastable, 0.44 J/m² over one that has left the phase, in r²SCAN+rVV10.", "r²SCAN+rVV10": -2.599, "r²SCAN": -2.509, "PBEsol": -2.258, "LDA": -2.566, "one-shot HSE06": -2.292, "HSE06": -2.295}, {"member": "Hf0.5Zr0.5O2", "note": "The bare film that its change counts from is only metastable, 0.03 J/m² over one that has left the phase, in r²SCAN+rVV10.", "r²SCAN+rVV10": -2.323, "r²SCAN": -2.224, "PBEsol": -2.015, "LDA": -2.342, "one-shot HSE06": -1.988, "HSE06": -1.99}], "agreement": {"margin": 0.03, "all methods": {"on_each_member's_sign": {"agree": 3, "disagree": 0}, "on_each_pair's_order": {"agree": 2, "disagree": 0, "too_close_to_tell": 1}}, "r²SCAN against r²SCAN+rVV10": {"on_each_member's_sign": {"agree": 3, "disagree": 0}, "on_each_pair's_order": {"agree": 3, "disagree": 0}, "mean_difference": 0.0973, "mean_absolute_difference_as_percent_of_the_mean_size": 4.0, "mean_absolute_difference_in_changes_between_members_as_percent_of_their_mean_size": 4.7}, "PBEsol against r²SCAN+rVV10": {"on_each_member's_sign": {"agree": 3, "disagree": 0}, "on_each_pair's_order": {"agree": 3, "disagree": 0}, "mean_difference": 0.324, "mean_absolute_difference_as_percent_of_the_mean_size": 13.3, "mean_absolute_difference_in_changes_between_members_as_percent_of_their_mean_size": 12.0}, "LDA against r²SCAN+rVV10": {"on_each_member's_sign": {"agree": 3, "disagree": 0}, "on_each_pair's_order": {"agree": 3, "disagree": 0}, "mean_difference": 0.00333, "mean_absolute_difference_as_percent_of_the_mean_size": 0.8, "mean_absolute_difference_in_changes_between_members_as_percent_of_their_mean_size": 18.8}, "one-shot HSE06 against r²SCAN+rVV10": {"on_each_member's_sign": {"agree": 3, "disagree": 0}, "on_each_pair's_order": {"agree": 3, "disagree": 0}, "mean_difference": 0.335, "mean_absolute_difference_as_percent_of_the_mean_size": 13.8, "mean_absolute_difference_in_changes_between_members_as_percent_of_their_mean_size": 20.3}, "HSE06 against r²SCAN+rVV10": {"on_each_member's_sign": {"agree": 3, "disagree": 0}, "on_each_pair's_order": {"agree": 2, "disagree": 0, "too_close_to_tell": 1}, "mean_difference": 0.334, "mean_absolute_difference_as_percent_of_the_mean_size": 13.7, "mean_absolute_difference_in_changes_between_members_as_percent_of_their_mean_size": 22.1}}}, {"quantity": "the mean surface stress, in N/m", "methods_and_checks": ["Single points, in VASP unless another code is named, on r²SCAN+rVV10 structures that the learned potential PET-MAD searched, at 0 K with static nuclei. One-shot HSE06 is HSE06's energy and levels on r²SCAN+rVV10's orbitals, without self-consistency. It hasn't been checked against measurements. A search with twice the effort, from another seed, found a lower form, by over 0.02 J/m², in 3 of 34 films with an ending or moved ions that keep their phase. The largest gain was 0.09 J/m², or 8% of their mean surface energy. The records give the forms so found, but a film with no such start may have missed as much."], "members": [{"member": "HfO2", "r²SCAN+rVV10": -0.07}, {"member": "ZrO2", "note": "The bare film that its change counts from is only metastable, 0.44 J/m² over one that has left the phase, in r²SCAN+rVV10.", "r²SCAN+rVV10": -0.02}, {"member": "Hf0.5Zr0.5O2", "note": "The bare film that its change counts from is only metastable, 0.03 J/m² over one that has left the phase, in r²SCAN+rVV10.", "r²SCAN+rVV10": -0.05}]}, {"quantity": "the polar shift in the film's middle, as a percentage of the crystal's", "methods_and_checks": ["Single points, in VASP unless another code is named, on r²SCAN+rVV10 structures that the learned potential PET-MAD searched, at 0 K with static nuclei. One-shot HSE06 is HSE06's energy and levels on r²SCAN+rVV10's orbitals, without self-consistency. It hasn't been checked against measurements. A search with twice the effort, from another seed, found a lower form, by over 0.02 J/m², in 3 of 34 films with an ending or moved ions that keep their phase. The largest gain was 0.09 J/m², or 8% of their mean surface energy. The records give the forms so found, but a film with no such start may have missed as much."], "members": [{"member": "HfO2", "r²SCAN+rVV10": 101.0}, {"member": "ZrO2", "note": "The bare film that its change counts from is only metastable, 0.44 J/m² over one that has left the phase, in r²SCAN+rVV10.", "r²SCAN+rVV10": 103.0}, {"member": "Hf0.5Zr0.5O2", "note": "The bare film that its change counts from is only metastable, 0.03 J/m² over one that has left the phase, in r²SCAN+rVV10.", "r²SCAN+rVV10": 101.0}]}]}